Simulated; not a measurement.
{"formula": "PbAl2S4", "space_group": "Cccm", "property": "Seebeck coefficient against doping and temperature", "of": {"carriers": "holes"}, "method": {"name": "Boltzmann equation at a constant relaxation time, on r²SCAN's bands with spin–orbit coupling", "program": "The DFT code and BoltzTraP2 26.3.1", "known_error": "In our only tests with gaps over 1 eV in r²SCAN, on three oxides and TiCoSb, whose gaps reach 2.2 eV, it fell short of all 14 measured coefficients, typically by a third. Our checks add no k-points between the lines that a note describes, so a value can occasionally be off by several times what they show, above all where many bands cross near an edge, as in a supercell."}, "notes": ["Each mass is that of one parabolic band with as many holes and the same conductivity or Seebeck coefficient.", "The values without an axis are for grains of all orientations side by side.", "While one sign of carrier conducts, the coefficient depends on how the relaxation time changes with energy, and not on its length. The second set of values has scattering in proportion to the density of states, which in doped crystals missed measurements by more, nearly always falling short, and sometimes had the wrong sign.", "Doping only moves the Fermi level in the static crystal's bands, which is crude at 10²¹ per cm³. Phonon drag and polarons are left out, and whether the crystal can be so doped or so heated isn't calculated.", "The remaining notes are on the crystal's structure and ground state.", "A real form can lie above another if it is made at high pressure or temperature. DFT can also misrank two forms, as r²SCAN puts rutile above anatase, and hcp Co above bcc.", "The gap in r²SCAN is typically 20 to 30% too narrow, by our tests.", "With spin–orbit coupling a gap in r²SCAN is usually too narrow, so it needn't be nearer the real one than the gap without."], "caution": "Some of these results are doubtful; see the notes after them.", "values": {"net_doping_per_cm3": [1e+18, 1e+19, 1e+20, 1e+21], "seebeck_coefficient_microvolt_per_K": {"300 K": [629, 432, 240, 85], "600 K": [723, 525, 329, 148], "900 K": [774, 575, 378, 187]}, "seebeck_coefficient_with_scattering_by_density_of_states_microvolt_per_K": {"300 K": [553, 357, 177, 38], "600 K": [655, 457, 262, 87], "900 K": [711, 513, 316, 129]}, "seebeck_coefficient_by_axis_microvolt_per_K": {"a": {"300 K": [646, 449, 256, 91], "600 K": [738, 540, 343, 159], "900 K": [789, 591, 393, 202]}, "b": {"300 K": [624, 426, 234, 100], "600 K": [736, 538, 342, 169], "900 K": [792, 593, 396, 207]}, "c": {"300 K": [627, 430, 239, 78], "600 K": [714, 516, 319, 134], "900 K": [760, 562, 364, 172]}}, "conductivity_over_relaxation_time_1e18_per_ohm_m_s": {"300 K": [0.025, 0.25, 2.5, 21], "600 K": [0.021, 0.21, 2.0, 18], "900 K": [0.017, 0.16, 1.6, 15]}, "conductivity_over_relaxation_time_by_axis_1e18_per_ohm_m_s": {"a": {"300 K": [0.012, 0.12, 1.2, 11], "600 K": [0.011, 0.11, 1.1, 9.9], "900 K": [0.0092, 0.092, 0.91, 8.5]}, "b": {"300 K": [0.018, 0.18, 1.7, 14], "600 K": [0.015, 0.15, 1.4, 13], "900 K": [0.013, 0.13, 1.2, 12]}, "c": {"300 K": [0.047, 0.47, 4.6, 38], "600 K": [0.037, 0.37, 3.6, 30], "900 K": [0.028, 0.28, 2.7, 24]}}, "fermi_level_below_the_valence_band_top_eV": {"300 K": [-0.12, -0.06, 0.01, 0.12], "600 K": [-0.3, -0.18, -0.06, 0.09], "900 K": [-0.52, -0.34, -0.16, 0.04]}, "conductivity_mass_in_electron_masses": {"300 K": [1.1, 1.1, 1.1, 1.3], "600 K": [1.4, 1.4, 1.4, 1.6], "900 K": [1.7, 1.7, 1.7, 1.9]}, "seebeck_mass_in_electron_masses": {"300 K": [2.9, 2.9, 2.9, 3.0], "600 K": [3.0, 3.0, 3.0, 3.0], "900 K": [2.9, 2.9, 2.9, 2.9]}, "highest_power_factor_over_relaxation_time_1e10_W_per_m_K2_s": {"300 K": 18, "600 K": 39, "900 K": 51}, "doping_at_that_power_factor_per_cm3": {"300 K": 4e+20, "600 K": 8e+20, "900 K": 1e+21}, "seebeck_coefficient_at_that_power_factor_microvolt_per_K": {"300 K": 144, "600 K": 164, "900 K": 187}, "gap_of_these_bands_eV": 2.45}, "structure": {"cell": {"a": 5.94, "b": 10.487, "c": 10.517}, "sites": [["Pb", "4a", 0, 0, 0.25], ["Al", "8l", 0.0011, 0.2611, 0], ["S", "8k", 0.25, 0.25, 0.1626], ["S", "8l", 0.2329, 0.912, 0]], "relaxed_in": "r²SCAN", "starting_structure": "a calculated one from the Materials Project"}, "ground_state": {"method": "r²SCAN", "program": "dft", "energy_above_hull_meV_per_atom": 12, "magnetic_order": "none"}, "notes_on_the_results": {"notes": ["The bands have a gap of 2.45 eV, against a gap of 3.04 eV without spin–orbit coupling.", "Within 0.3 eV of their top, the valence bands have maxima at the zone-boundary point k = (0, 1, 0) (one valley), at the zone-boundary point k = (0.5, 0.5, 0) (2 valleys, 0.02 eV lower), at the zone-boundary point k = (0, 1, 0) (one valley, 0.13 eV lower), at a point near k = (0, 0, 0.31) (2 valleys, 0.15 eV lower) and further off at other points. Here k is in the reciprocal axes of the conventional cell. Valleys with a barrier of under 15 meV between them count as one. Where two bands cross, the interpolation can make the crossing look like a valley.", "The sums count the calculated bands' states within 1.2 eV of the band edges, with BoltzTraP2's limit on the Fermi function's argument (fd._FD_XMAX) set to 60. For the second set, our script finds the mean squared velocity at each energy in bins of 0.005 meV, on up to eight randomly shifted k-meshes.", "BoltzTraP2 interpolated the bands from 587 k-points that symmetry leaves distinct, and misses further points near the edges by about 1 meV. The crystal's lattice planes lie up to 10.5 Å apart, so each k-point near a band edge was put on a line of 12 across the zone, at right angles to those planes. As a check, the sums were repeated with lines of half as many, and with a Fourier series that is smoother from one line to the next, each time with other random shifts. That changes the given tables of Seebeck coefficients and conductivities by 1% or less, with a coefficient's size taken as at least 86 μV/K and at most 500.", "The highest power factor is sought among the dopings of 10¹⁷ to 10²¹ per cm³ that give the coefficient the carriers' own sign, and leave the Fermi level within 0.5 eV of the gap. At 900 K it is still rising at one of those limits.", "The remaining notes are on the crystal's structure and ground state.", "The crystal lies 12 meV per atom above another structure of this formula, one built by analogy with a form of SrAl₂S₄, in space group Fddd."]}, "run_times": {"this_property": ["r²SCAN+SOC single point with band energies, 3 runs (14 atoms, 32 k-points): from 13 s (bands at 28 k-points) to 36 s (bands at 122 k-points) on 16 vCPUs (AMD EPYC), summing to 82 s.", "r²SCAN+SOC single point with band energies, 2 runs (14 atoms, 32 k-points, bands at 191 k-points): 61 s to 1.8 min each on 16 vCPUs (Intel Xeon).", "BoltzTraP2, band interpolation and Boltzmann transport, 3 runs (14 atoms, 12 bands): from 11 s to 14 s (both of those: 587 irreducible k-points) on 4 vCPUs (Intel Xeon), summing to 38 s.", "BoltzTraP2, band interpolation and search for valleys (14 atoms, 12 bands, 211 irreducible k-points): 2 s on 4 vCPUs (AMD EPYC).", "Together these used 69 vCPU-minutes."]}}